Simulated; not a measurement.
{"formula": "Pd8AgBi2", "space_group": "Immm", "property": "plasma frequency and Fermi velocity", "method": {"name": "r²SCAN", "program": "The DFT code and BoltzTraP2 26.3.1", "known_error": "In our tests on 28 metals, its plasma frequencies missed the measured ones by 13% in the median and were mostly too high, most of all in the magnets Fe and FeSn, at 1.7 and 2.6 times the measured."}, "notes": ["BoltzTraP2 interpolated the bands from 1272 irreducible k-points. The sums over the Fermi surface are at 300 K, without spin–orbit coupling. The plasma frequency is Drude's, unscreened. All electrons are taken to have one mean free path λ, which isn't calculated. Correlations that make electrons heavier are left out."], "values": {"plasma_frequency_eV": 4.4, "rms_fermi_velocity_1e5_m_per_s": 5.82, "resistivity_times_mean_free_path_1e-16_ohm_m2": 15.5, "lowest_plasma_frequency_eV": 4.06, "highest_plasma_frequency_eV": 4.99, "resistivity_times_mean_free_path_along_best_axis_1e-16_ohm_m2": 12.4, "resistivity_times_mean_free_path_along_worst_axis_1e-16_ohm_m2": 18.2}, "structure": {"cell": {"a": 4.092, "b": 7.829, "c": 11.981}, "sites": [["Pd", "4g", 0, 0.2537, 0], ["Pd", "4i", 0, 0, 0.1629], ["Pd", "8l", 0, 0.2456, 0.3375], ["Ag", "2b", 0, 0.5, 0.5], ["Bi", "4j", 0.5, 0, 0.3352]], "relaxed_in": "r²SCAN", "starting_structure": "a calculated one from the Alexandria database"}, "ground_state": {"method": "r²SCAN", "program": "dft", "energy_above_hull_meV_per_atom": 22, "magnetic_order": "none"}, "notes_on_the_results": {"notes": ["The plasma frequency is 4.99 eV along b, 4.10 along c and 4.06 along a, with a root mean square of 4.40. On their own k-mesh, these sums have 0.38 states per eV and atom at the Fermi level.", "The resistivity times λ is 12.4 × 10⁻¹⁶ Ω m² along b, 17.3 along c and 18.2 along a, with a harmonic mean of 15.5."]}, "run_times": {"this_property": ["r²SCAN single point with band energies, 8 runs (11 atoms, 288 k-points): from 9 s (bands at 76 k-points) to 64 s (bands at 636 k-points) on 16 vCPUs, summing to 3.7 min.", "BoltzTraP2, band interpolation and Boltzmann transport, 4 runs (11 atoms, 6 bands): from 7 s (76 irreducible k-points) to 18 s (1,272 irreducible k-points) on 4 vCPUs (AMD EPYC), summing to 46 s.", "Together these used 63 vCPU-minutes."]}}